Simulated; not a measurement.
{"formula": "KRuTeO6", "space_group": "P312", "property": "magnetic ground state among collinear orders", "method": {"name": "r²SCAN", "program": "dft", "known_error": "On insulators without a U in our tests, it told rightly whether a magnet has a net moment or is an antiferromagnet in 124 of 135, missed measured ordered moments by 0.4 μB on average, and gave an order to 9 of 22 that really have none. Its competing phases and elements may have used any of our builds. Put on one zero, their energies agreed within 0.13 meV per atom in nine of ten, but about one magnetic run in fifty ended in another state."}, "notes": ["The moments are spins alone, and a site's is that within a sphere whose radius is about 0.4 of its atom's shortest bond. That holds only a third to three quarters of a 4d or 5d ion's spin.", "The values with spin–orbit coupling rest on a further run, with no atom moved and the spins started along c. All the others leave it out.", "The magnetic orders were compared without spin–orbit coupling, which is strong on Ru, and can change which is lowest."], "caution": "Some of these results are doubtful; see the notes after them.", "values": {"magnetic_order": "antiferromagnetic", "kind_of_order_is_decided_in_this_method": true, "net_moment_μB_per_formula_unit": 0.0, "site_moments_μB": {"Ru": [1.53, -1.53], "O": [0.11, -0.11]}, "with_spin_orbit": {"sizes_of_spin_moments_μB": {"Ru": 1.52}}, "without_it_on_the_same_k_points": {"sizes_of_spin_moments_μB": {"Ru": 1.53}}, "list_of_orders": [{"order": "the ground state's order (spins opposed in 2/3 of the Ru–Ru pairs at 5.19 Å and all at 5.99 Å)", "energy_meV_per_magnetic_atom": -30}, {"order": "spins opposed in 2/3 of the Ru–Ru pairs at 5.19 Å and none at 5.99 Å", "energy_meV_per_magnetic_atom": -30}, {"order": "spins opposed in none of the Ru–Ru pairs at 5.19 Å and all at 5.99 Å", "energy_meV_per_magnetic_atom": -0.3}, {"order": "parallel spins", "energy_meV_per_magnetic_atom": 0}]}, "structure": {"cell": {"a": 5.19, "c": 5.983}, "sites": [["K", "1a", 0, 0, 0], ["Ru", "1d", "1/3", "2/3", 0.5], ["Te", "1f", "2/3", "1/3", 0.5], ["O", "6l", 0.3793, 0.0019, 0.6799]], "relaxed_in": "r²SCAN", "starting_structure": "a calculated one from the Alexandria database"}, "ground_state": {"method": "r²SCAN", "program": "dft", "energy_above_hull_meV_per_atom": 0}, "notes_on_the_results": {"notes": ["By their coarse meshes of k-points, the list's energies can be several meV off.", "Spins are opposed in 2/3 of the Ru–Ru pairs at 5.19 Å and in all at 5.98 Å. The spins form alternating (101) layers, 3.6 Å apart.", "This is the lowest state found from five collinear starts. The list's distances and energies, per Ru, are from rougher runs with fewer k-points, on the structure relaxed from parallel spins. With the two compared states relaxed and with the full k-points, this state lies 30 meV per Ru below parallel spins. The list leaves out the state without moments, which lies at +844.", "By our own fit to the orders' energies, the Ru–Ru pairs at 5.19 Å favour opposed spins, yet this order has 1/3 of them parallel. So a non-collinear order, which this search leaves out, is likely to be lower.", "Without a U, the gap in r²SCAN of a compound with moments on an open d shell can be several times too narrow."]}}